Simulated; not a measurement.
{"formula": "MnPd3Au", "space_group": "C2/c", "property": "magnetic ground state among collinear orders", "method": {"name": "r²SCAN", "program": "dft", "known_error": "On metals of V to Ni other than oxides and halides in our tests, it told rightly whether a magnet has a net moment or is an antiferromagnet in 82 of 96, made strong magnets' net moments 14% too large on average, and gave moments to 13 of 22 that have no magnetic order. Its competing phases and elements may have used any of our builds. Put on one zero, their energies agreed within 0.13 meV per atom in nine of ten, but about one magnetic run in fifty ended in another state."}, "notes": ["The moments are spins alone, and a site's is that within a sphere whose radius is about 0.4 of its atom's shortest bond.", "The values with spin–orbit coupling rest on a further run, with no atom moved and the spins started along c. All the others leave it out.", "Plain r²SCAN's moments in the antiferromagnetic metals that we tested were about right where the measured ones are large, but 1 to 2 μB too high where those are about 2 μB or less. Plain r²SCAN also gives moments, small or large, to many metals that have no magnetic order."], "caution": "Some of these results are doubtful; see the notes after them.", "structure": {"cell": {"a": 4.799, "b": 14.073, "c": 4.798, "beta": 107.78}, "sites": [["Mn", "4e", 0, 0.1474, 0.25], ["Pd", "4e", 0, 0.5506, 0.25], ["Pd", "4e", 0, 0.7491, 0.25], ["Pd", "4e", 0, 0.9487, 0.25], ["Au", "4e", 0, 0.35, 0.25]], "relaxed_in": "r²SCAN", "starting_structure": "a calculated one from the Alexandria database"}, "values": {"magnetic_order": "antiferromagnetic", "kind_of_order_is_decided_in_this_method": true, "net_moment_μB_per_formula_unit": 0.0, "site_moments_μB": {"Mn": [4.26, -4.26]}, "with_spin_orbit": {"sizes_of_spin_moments_μB": {"Mn": 4.25}}, "without_it_on_the_same_k_points": {"sizes_of_spin_moments_μB": {"Mn": 4.26}}, "list_of_orders": [{"order": "the ground state's order (spins opposed in half of the Mn–Mn pairs at 4.04 Å, 7/12 at 4.80 Å and all at 4.83 Å)", "energy_meV_per_magnetic_atom": -44}, {"order": "spins opposed in half of the Mn–Mn pairs at 4.04 Å, half at 4.80 Å and half at 4.83 Å", "energy_meV_per_magnetic_atom": -40}, {"order": "spins opposed in half of the Mn–Mn pairs at 4.04 Å, 5/12 at 4.80 Å and all at 4.83 Å", "energy_meV_per_magnetic_atom": -38}, {"order": "spins opposed in half of the Mn–Mn pairs at 4.04 Å, 2/3 at 4.80 Å and half at 4.83 Å", "energy_meV_per_magnetic_atom": -38}, {"order": "spins opposed in all of the Mn–Mn pairs at 4.04 Å, 5/6 at 4.80 Å and none at 4.83 Å", "energy_meV_per_magnetic_atom": -26}, {"order": "parallel spins", "energy_meV_per_magnetic_atom": 0}]}, "ground_state": {"method": "r²SCAN", "program": "dft", "energy_above_hull_meV_per_atom": 12}, "notes_on_the_results": {"notes": ["By their coarse meshes of k-points, the list's energies can be several meV off.", "Spins are opposed in half of the Mn–Mn pairs at 4.04 Å and in 7/12 at 4.80 Å.", "This is the lowest state found from 12 collinear starts. The list's distances and energies, per Mn, are from rougher runs with fewer k-points, on the structure relaxed from parallel spins. With the two compared states relaxed and with the full k-points, this state lies 47 meV per Mn below parallel spins. The list leaves out further states, from −37 up.", "By our own fit to the orders' energies, the couplings compete. So a non-collinear order, which this search leaves out, is likely to be lower."]}}